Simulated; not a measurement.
{"material": "amorphous SiO₂/largely crystalline HfO₂ with an oxide layer of 50% V and 50% Y, at 3.6×10¹⁴ cations/cm²", "family": "thinner and thicker dipole layers between amorphous silica and largely crystalline hafnia", "design": {"dopant": "V", "codopant": "Y", "share": 50, "cations": 4}, "added_cations_1e14_per_cm2": {"V": 1.81, "Y": 1.81}, "method": "Learned potentials made this structure. NEP89 quenched the two films, and PET-MAD relaxed them, and then, with every mass set to 25 u, melted the middle of the stack at 5000 K, held it at 3200 K for 4.5 ps, cooled it to 1400 K in 9 ps and then to 100 K, and relaxed it. r²SCAN at 500 eV (PAW, Γ point, dipole correction) then relaxed it for up to 12 steps, towards 0.12 eV/Å. Atoms tagged 0 stayed where the potentials put them, and those tagged 2 moved as one body. The undoped stacks' and crystalline oxides' values were calculated beforehand in the DFT code, with the same PAW files. A threshold shift is the vacuum step of a blank, which is the same stack with a layer of HfO₂, less this stack's. The blank's layer has as many cations as this one. What HSE06 adds to the blank is taken from a blank with eight. No cell was tested for whether bonds still join the silica to the hafnia.", "check_against_measurements": "At this dose the method failed its check. With La, Al and Y, mean shifts from the blank were 0.165 V off, where predicting no shift gives 0.166, though the three came out in the measured order. From the stack with no layer, which wasn't the check's zero, they were 0.05 V off. The measured values were interpolated or scaled from other doses, and the other elements and quantities are unchecked at this one. No measured shift was compared for V. Measured with Y alone, in other stacks: −0.14 V for 0.1 nm of its oxide, and −0.22 V for 0.7 nm (Zheng et al., IEEE Transactions on Electron Devices, 2022).", "limits": "There is no silicon channel, gate metal or fixed charge, and the layer was put at the interface by hand. The potentials have no explicit long-range electrostatics. PET-MAD's energies favour large dipoles more than r²SCAN's do, so it probably exaggerates differences between layers. The slab's free faces can set its gap. The melt's height is fixed by an assumed volume for each oxide, which the added thickness mostly repeats.", "note": "This is one small glass. Its step scatters from glass to glass by 0.6 to 1.2 V, depending on the layer, so only the mean of many is a prediction. A state's shares are as the DFT code divides it among the atoms, and another division would give other shares.", "zero_of_the_shifts": "The blank only adds HfO₂ to HfO₂, which should shift nothing, yet its vacuum step lies 0.21 ± 0.05 V from that of the stack with no layer, for an unknown cause. So the zero of these shifts is unsure by about that much, and those from the blank were mostly more negative than the measured ones. This layer's mean shift is negative from the blank and positive from the stack with no layer, so the calculation doesn't show which way it moves a threshold.", "threshold_shift_of_all_cells_V": {"mean": -0.202, "standard_error": 0.075, "cells": 128, "mean_from_the_stack_with_no_layer": 0.011}, "r2SCAN": {"vacuum_step_hafnia_less_silica_eV": -1.844, "slab_gap_eV": 0.887, "highest_filled_state_shares": {"Si": 0.08, "O": 0.92, "Hf": 0.0, "V": 0.0, "Y": 0.0}, "lowest_empty_state_shares": {"Si": 0.01, "O": 0.26, "Hf": 0.01, "V": 0.7, "Y": 0.01}, "threshold_shift_V": 0.663, "largest_force_left_eV_per_angstrom": 0.079, "dopants": {"V": {"effective_coordination_number": 3.84, "oxygen_bond_angstrom": 1.731, "share_of_its_oxygens_on_Si": 0.44, "share_of_its_oxygens_on_Hf": 0.44}, "Y": {"effective_coordination_number": 5.57, "oxygen_bond_angstrom": 2.322, "share_of_its_oxygens_on_Si": 0.25, "share_of_its_oxygens_on_Hf": 0.67}}, "Si_O_Si_bridges": 41, "oxygens_on_one_Si": 13, "O_O_bonds": 0}, "structure_from_the_learned_potentials": {"cell_angstrom": [10.5, 10.5, 28.0], "elements": "Si Si O O O Si O Si Si O O Si O O Si O O O O O O Si O O Si Si Si Si O O O Si O O O O Si O Si O O O O O Si O O O Si O O Si O Si O O Si O O O Si O Si O O O O O Si O Si O O O O Hf O Hf O Hf O O Hf O Hf Hf O O Hf O O O Hf O Hf O Hf O O O Hf O Hf O Hf Hf O Hf O O O O O O O O O O O O Hf O O O O Hf Hf O O Hf O O O Hf Hf Hf O Hf O O Hf O O O V O V Y O Y O O O O O O", "tags": "011011000100011110110110101111011001110111111100100100111010000011000100212111112222122221121212211111221112212111212121221212121222212221112211111111111111", "positions_angstrom": [[5.265, 9.789, 6.173], [7.916, 5.397, 8.988], [0.45, 5.664, 13.74], [4.364, 3.748, 6.578], [8.772, 5.36, 10.325], [1.298, 3.082, 12.384], [2.082, 4.79, 7.228], [4.171, 7.804, 8.186], [0.012, 1.104, 6.9], [2.748, 9.467, 11.734], [4.382, 6.175, 7.906], [0.307, 8.926, 5.908], [2.952, 1.602, 7.383], [10.397, 2.731, 13.2], [10.01, 8.577, 11.145], [7.531, 1.586, 12.685], [7.998, 4.247, 12.773], [5.263, 8.869, 7.55], [9.064, 2.882, 10.724], [8.734, 8.676, 12.16], [6.665, 4.502, 8.698], [4.221, 8.958, 11.23], [1.75, 2.913, 9.117], [0.81, 10.486, 6.012], [8.769, 8.187, 13.723], [8.231, 9.89, 6.145], [0.931, 7.143, 13.244], [7.706, 5.107, 14.186], [2.509, 3.658, 13.211], [1.683, 1.602, 11.778], [0.596, 0.721, 8.398], [7.822, 2.968, 11.813], [0.682, 9.894, 16.986], [3.448, 6.298, 5.537], [4.139, 8.991, 5.247], [8.068, 6.722, 13.894], [1.797, 0.135, 11.166], [6.497, 2.887, 10.851], [2.056, 1.378, 8.716], [0.318, 9.977, 11.033], [9.378, 8.187, 9.711], [10.402, 8.156, 14.034], [6.172, 4.771, 14.539], [4.652, 8.113, 12.556], [9.974, 4.17, 10.316], [3.171, 9.621, 14.381], [1.498, 8.148, 5.117], [10.365, 4.466, 8.705], [10.357, 2.007, 14.63], [6.758, 9.815, 5.486], [2.825, 8.132, 7.328], [5.538, 3.543, 9.663], [8.307, 6.558, 7.998], [2.994, 7.885, 5.72], [4.17, 8.15, 9.799], [2.666, 0.398, 9.791], [3.796, 8.18, 13.973], [8.932, 0.849, 6.537], [0.549, 7.417, 11.673], [9.318, 9.075, 5.219], [3.603, 5.219, 6.798], [0.397, 2.699, 6.789], [4.455, 2.186, 7.184], [5.073, 0.924, 6.347], [4.34, 4.36, 10.159], [0.748, 4.185, 11.264], [5.297, 2.321, 8.583], [10.45, 8.149, 7.327], [1.056, 3.74, 7.898], [5.237, 10.267, 11.173], [9.045, 8.014, 8.156], [8.076, 9.159, 7.578], [2.106, 5.612, 22.823], [2.891, 2.056, 15.757], [9.101, 5.612, 22.82], [7.169, 0.711, 15.208], [0.011, 2.202, 18.024], [3.757, 5.569, 18.746], [7.728, 2.112, 17.878], [7.187, 0.416, 18.757], [9.094, 2.802, 22.879], [2.1, 0.361, 22.829], [0.352, 1.653, 22.457], [0.356, 0.4, 20.874], [9.096, 3.445, 17.103], [9.108, 9.491, 21.36], [9.106, 0.363, 22.831], [0.352, 3.126, 21.071], [3.853, 6.902, 22.455], [5.897, 2.173, 15.753], [5.654, 4.503, 19.26], [5.603, 8.051, 22.882], [7.442, 5.988, 18.657], [5.599, 0.361, 22.816], [2.284, 0.145, 15.765], [7.361, 0.394, 20.873], [2.104, 4.239, 21.352], [9.009, 4.56, 19.171], [2.39, 1.453, 18.191], [0.716, 0.672, 14.622], [5.834, 3.182, 17.571], [5.645, 9.558, 19.19], [9.099, 4.237, 21.354], [7.339, 5.648, 20.873], [0.423, 5.983, 18.837], [3.844, 0.18, 18.776], [0.394, 3.137, 15.691], [5.596, 4.241, 21.356], [2.106, 2.804, 22.88], [7.36, 7.464, 17.145], [2.103, 8.054, 22.881], [3.98, 4.058, 17.262], [2.112, 9.712, 19.334], [5.946, 10.424, 13.797], [7.358, 8.372, 21.07], [9.085, 10.038, 18.952], [5.598, 5.609, 22.834], [6.888, 10.104, 16.877], [3.841, 0.392, 20.868], [2.141, 4.945, 15.73], [5.604, 9.483, 21.352], [5.596, 2.802, 22.88], [2.198, 6.796, 18.559], [3.854, 8.368, 21.062], [5.368, 1.593, 18.714], [3.848, 1.652, 22.449], [1.906, 3.22, 17.241], [3.85, 3.116, 21.055], [0.206, 6.802, 16.209], [7.352, 6.901, 22.457], [0.356, 8.372, 21.06], [0.358, 5.649, 20.868], [7.346, 3.122, 21.061], [0.528, 0.405, 18.699], [0.356, 6.905, 22.451], [2.105, 9.49, 21.354], [3.858, 5.645, 20.871], [5.524, 8.334, 16.937], [2.086, 4.27, 19.184], [3.921, 9.758, 17.016], [7.349, 1.655, 22.451], [9.108, 8.052, 22.883], [8.91, 4.675, 15.296], [5.196, 6.89, 18.267], [0.501, 5.307, 15.47], [4.734, 2.018, 12.892], [5.815, 0.905, 12.423], [9.322, 8.496, 16.857], [2.475, 7.244, 13.673], [4.167, 3.596, 14.543], [4.748, 7.716, 15.217], [0.257, 4.661, 17.371], [8.864, 1.801, 15.324], [9.301, 7.122, 18.688], [7.295, 4.58, 17.262], [8.27, 9.273, 14.826]]}, "structure_after_r2SCAN": {"cell_angstrom": [10.5, 10.5, 28.0], "elements": "Si Si O O O Si O Si Si O O Si O O Si O O O O O O Si O O Si Si Si Si O O O Si O O O O Si O Si O O O O O Si O O O Si O O Si O Si O O Si O O O Si O Si O O O O O Si O Si O O O O Hf O Hf O Hf O O Hf O Hf Hf O O Hf O O O Hf O Hf O Hf O O O Hf O Hf O Hf Hf O Hf O O O O O O O O O O O O Hf O O O O Hf Hf O O Hf O O O Hf Hf Hf O Hf O O Hf O O O V O V Y O Y O O O O O O", "tags": "011011000100011110110110101111011001110111111100100100111010000011000100212111112222122221121212211111221112212111212121221212121222212221112211111111111111", "positions_angstrom": [[5.265, 9.789, 6.173], [7.905, 5.397, 8.99], [0.393, 5.282, 13.756], [4.364, 3.748, 6.578], [8.763, 5.324, 10.332], [1.228, 2.852, 12.338], [2.082, 4.79, 7.228], [4.171, 7.804, 8.186], [0.012, 1.104, 6.9], [2.805, 9.377, 11.722], [4.382, 6.175, 7.906], [0.307, 8.926, 5.908], [2.952, 1.602, 7.383], [10.349, 2.354, 13.113], [9.993, 8.373, 11.186], [7.541, 1.314, 12.209], [8.059, 3.94, 12.752], [5.263, 8.869, 7.55], [8.992, 2.808, 10.514], [8.732, 8.428, 12.239], [6.665, 4.502, 8.698], [4.224, 8.755, 11.24], [1.74, 2.904, 9.12], [0.81, 10.486, 6.012], [8.734, 7.822, 13.76], [8.231, 9.89, 6.145], [0.857, 6.77, 13.245], [7.675, 4.724, 14.16], [2.446, 3.364, 13.206], [1.655, 1.442, 11.646], [0.596, 0.721, 8.398], [7.763, 2.838, 11.614], [0.503, 9.307, 16.899], [3.448, 6.298, 5.537], [4.139, 8.991, 5.247], [8.023, 6.356, 13.905], [1.807, -0.039, 11.084], [6.392, 3.085, 10.834], [2.056, 1.378, 8.716], [0.349, 9.741, 11.074], [9.345, 8.117, 9.729], [10.351, 7.732, 14.111], [6.157, 4.331, 14.507], [4.589, 7.802, 12.506], [9.936, 4.109, 10.279], [3.182, 9.222, 14.37], [1.498, 8.148, 5.117], [10.365, 4.466, 8.705], [10.261, 1.519, 14.478], [6.758, 9.815, 5.486], [2.825, 8.132, 7.328], [5.455, 3.61, 9.604], [8.307, 6.558, 7.998], [2.994, 7.885, 5.72], [4.136, 8.036, 9.79], [2.65, 0.278, 9.706], [3.748, 7.775, 13.918], [8.932, 0.849, 6.537], [0.472, 7.144, 11.695], [9.318, 9.075, 5.219], [3.603, 5.219, 6.798], [0.397, 2.699, 6.789], [4.455, 2.186, 7.184], [5.073, 0.924, 6.347], [4.194, 4.395, 9.961], [0.652, 4.023, 11.304], [5.297, 2.321, 8.583], [10.45, 8.149, 7.327], [1.056, 3.74, 7.898], [5.353, 9.952, 11.15], [9.045, 8.014, 8.156], [8.076, 9.159, 7.578], [1.956, 4.901, 22.759], [2.764, 1.547, 15.625], [8.952, 4.901, 22.756], [7.097, 0.206, 15.409], [-0.124, 1.577, 17.935], [3.61, 4.914, 18.701], [7.587, 1.305, 17.549], [7.017, -0.255, 18.714], [8.945, 2.092, 22.815], [1.951, -0.349, 22.765], [0.203, 0.943, 22.393], [0.207, -0.311, 20.81], [8.983, 2.819, 16.994], [8.958, 8.78, 21.296], [8.957, -0.348, 22.767], [0.202, 2.415, 21.007], [3.704, 6.191, 22.392], [5.683, 1.629, 15.691], [5.509, 3.827, 19.21], [5.454, 7.341, 22.819], [7.288, 5.306, 18.601], [5.449, -0.35, 22.752], [2.147, -0.348, 15.713], [7.212, -0.316, 20.809], [1.955, 3.528, 21.288], [8.852, 3.852, 19.113], [2.253, 0.751, 17.954], [0.607, 0.173, 14.515], [5.675, 2.532, 17.525], [5.484, 8.887, 19.145], [8.949, 3.526, 21.29], [7.19, 4.937, 20.809], [0.268, 5.339, 18.793], [3.685, -0.475, 18.705], [0.274, 2.593, 15.608], [5.447, 3.531, 21.292], [1.956, 2.093, 22.816], [7.217, 6.787, 17.113], [1.954, 7.343, 22.818], [3.863, 3.442, 17.197], [1.958, 9.085, 19.268], [6.144, 10.09, 13.772], [7.208, 7.661, 21.007], [8.939, 9.38, 18.868], [5.449, 4.899, 22.77], [6.672, 9.396, 16.894], [3.692, -0.318, 20.804], [1.996, 4.41, 15.769], [5.455, 8.772, 21.288], [5.446, 2.091, 22.816], [2.055, 6.141, 18.594], [3.705, 7.658, 20.999], [5.255, 0.94, 18.689], [3.699, 0.942, 22.385], [1.78, 2.631, 17.133], [3.701, 2.405, 20.991], [0.119, 6.258, 16.303], [7.203, 6.19, 22.394], [0.207, 7.661, 20.997], [0.208, 4.938, 20.804], [7.196, 2.411, 20.997], [0.382, -0.224, 18.606], [0.207, 6.195, 22.387], [1.956, 8.779, 21.29], [3.708, 4.934, 20.808], [5.376, 7.68, 16.905], [1.959, 3.578, 19.111], [3.775, 9.089, 16.981], [7.2, 0.945, 22.388], [8.959, 7.341, 22.819], [8.856, 4.258, 15.29], [5.05, 6.215, 18.225], [0.371, 4.813, 15.458], [4.84, 1.668, 12.831], [5.945, 0.554, 12.39], [9.162, 7.877, 16.888], [2.408, 6.876, 13.629], [4.148, 3.122, 14.466], [4.678, 7.19, 15.123], [0.102, 4.046, 17.325], [8.737, 1.343, 15.119], [9.123, 6.446, 18.711], [7.163, 3.882, 17.21], [8.23, 8.833, 14.93]]}, "run_times": ["melt and quench of 2 cells with the learned potential PET-MAD, 64 runs (156 atoms): 1,928 to 7,287 s each on 4 vCPUs (AMD EPYC, Intel Xeon).", "r²SCAN relaxation, 128 runs (156 atoms): 80 to 894 s each on 16 vCPUs (AMD EPYC, Intel Xeon).", "HSE06 single point, 4 runs (156 atoms): 507 to 569 s each on 16 vCPUs (AMD EPYC)."]}